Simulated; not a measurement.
{"formula": "NaBa2TcN4", "space_group": "Pmmn", "property": "spin–orbit splittings at the band edges", "method": {"name": "r²SCAN with spin–orbit coupling", "program": "dft", "known_error": "In our tests on 11 semiconductors with no atom heavier than tellurium, r²SCAN's split-off energies were typically 5% under the measured ones (in Carrier and Wei, arXiv:cond-mat/0403409), while its gaps are usually too narrow, and its spin splittings have had only one test against measurement (Sakano et al., arXiv:1205.3005)."}, "notes": ["The bands, and so the gap, were made self-consistent with spin–orbit coupling, with no atom moved.", "The crystal has an inversion, which with time reversal keeps every level twofold, so no band's spins are split.", "Coordinates of k are in the reciprocal axes of the conventional cell.", "The remaining notes are on the crystal's structure and ground state.", "The gap in r²SCAN is typically 20 to 30% too narrow, by our tests."], "values": {"r²SCAN_gap_without_the_coupling_eV": 1.59, "r²SCAN_gap_with_the_coupling_eV": 1.59, "valence_top_at": "zone-boundary point k = (0, 0, 0.5)", "conduction_bottom_at": "near k = (0, 0, 0.21)", "valence_spin_splitting_meV": 0, "valence_spin_splitting_coefficient_α_eV_Å": 0, "conduction_spin_splitting_meV": 0, "conduction_spin_splitting_coefficient_α_eV_Å": 0}, "structure": {"origin_choice": 2, "cell": {"a": 6.006, "b": 7.851, "c": 6.39}, "sites": [["Na", "2a", 0.25, 0.25, 0.2387], ["Ba", "4e", 0.25, 0.0019, 0.7726], ["Tc", "2b", 0.25, 0.75, 0.2087], ["N", "4e", 0.25, 0.5556, 0.3588], ["N", "4f", 0.5102, 0.25, 0.9631]], "relaxed_in": "r²SCAN", "starting_structure": "a calculated one from the Alexandria database"}, "ground_state": {"method": "r²SCAN", "program": "dft", "energy_above_hull_meV_per_atom": 0, "magnetic_order": "none"}, "notes_on_the_results": {"notes": ["Without the coupling, neither edge is a threefold level that lies clear of the other bands, so no split-off energy is given."]}, "run_times": {"this_property": ["r²SCAN+SOC single point with band energies (16 atoms, 36 k-points, with a search for the band edges over many further k-points): 24 s on 16 vCPUs (Intel Xeon)."]}}